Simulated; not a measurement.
{"formula": "Ca2ZnSnF8", "space_group": "P2/m", "property": "relaxed structure and formation energy", "method": {"name": "r²SCAN", "program": "dft", "known_error": "On oxides and halides in our tests, it missed measured formation enthalpies by 0.07 eV per atom and volumes by 1% on average. Its competing phases and elements may have used any of our builds. Put on one zero, their energies agreed within 0.13 meV per atom in nine of ten, but about one magnetic run in fifty ended in another state."}, "notes": ["A learned potential took the relaxation's first steps, and DFT finished it. No distortion of lower symmetry was looked for, except any that an order of spins or orbitals brings, so the crystal may be unstable against one.", "The values with spin–orbit coupling rest on a further run, with no atom moved. All the others leave it out.", "The hull is built from a list of measured and predicted phases of these elements, in the same method. Most of those were relaxed by a learned potential and then loosely by DFT, which in a few left the potential's cell as it was.", "A label such as F1 counts that element's sites, in the structure's order.", "The formation energy is relative to fcc Ca, hcp Zn, grey Sn and F₂ molecules.", "Our list of phases has no other structure of this formula, so none was compared.", "The gap of a halide in r²SCAN is typically 25 to 35% too narrow, by our tests."], "values": {"formation_energy_eV_per_atom": -3.273, "energy_above_hull_meV_per_atom": 101, "cohesive_energy_eV_per_atom": 4.6, "band_gap_eV": 3.62, "gap_is_direct": false, "least_direct_gap_eV": 4.29, "density_g_per_cm3": 4.27, "volume_Å3_per_atom": 13.48, "magnetic_order": "none", "formation_energy_with_spin_orbit_eV_per_atom": -3.27, "band_gap_with_spin_orbit_eV": 3.59, "least_direct_gap_with_spin_orbit_eV": 4.26, "dimensions_of_bonding": 3, "is_polar": false, "nearest_neighbours_Å": {"Zn–F": 2.04, "Ca–F": 2.29, "Sn–F": 2.37}, "neighbours": {"Ca": "8 F at 2.29 to 2.44 Å [CaF₈ cube]", "Zn": "8 F (2 at 2.04, 4 at 2.16 and 2 at 2.69 Å) [distorted ZnF₈ cube]", "Sn": "8 F (2 at 2.37, 4 at 2.49 and 2 at 2.54 Å) [SnF₈ cube]", "F1": "2 Zn at 2.04 and 2.69 Å and 2 Ca at 2.29 Å", "F2": "2 Ca at 2.36 Å and 2 Sn at 2.37 and 2.54 Å", "F3": "1 Zn at 2.16 Å, 2 Ca at 2.39 and 2.44 Å and 1 Sn at 2.49 Å"}, "shortest_distances_of_other_pairs_Å": {"Ca–Ca": 3.57, "Ca–Zn": 3.66, "Ca–Sn": 3.77, "Zn–Sn": 3.78, "Zn–Zn": 3.99, "Sn–Sn": 3.99}, "lowest_mixture_of_other_formulas": [{"formula": "CaF2", "space_group": "Fm-3m", "share_of_atoms": 0.375, "formation_energy_eV_per_atom": -4.245, "structure_is_from": "the Materials Project"}, {"formula": "CaSn2F6", "space_group": "P-1", "share_of_atoms": 0.375, "formation_energy_eV_per_atom": -3.026, "structure_is_from": "the Materials Project"}, {"formula": "ZnF2", "space_group": "P4_2/mnm", "share_of_atoms": 0.25, "formation_energy_eV_per_atom": -2.591, "structure_is_from": "the Materials Project"}], "energy_above_that_mixture_meV_per_atom": 101}, "structure": {"cell": {"a": 3.99, "b": 7.558, "c": 5.386, "beta": 95.33}, "sites": [["Ca", "2i", 0, 0.2359, 0], ["Zn", "1g", 0.5, 0, 0.5], ["Sn", "1h", 0.5, 0.5, 0.5], ["F", "2m", 0.0674, 0, 0.2678], ["F", "2n", 0.0079, 0.5, 0.7663], ["F", "4o", 0.4597, 0.2233, 0.7468]], "relaxed_in": "r²SCAN", "before_relaxation": {"source": "a calculated one from the Alexandria database", "space_group": "P2/m", "cell": {"a": 4.06, "b": 7.65, "c": 5.466, "beta": 95.13}, "sites": [["Ca", "2i", 0, 0.2368, 0], ["Zn", "1g", 0.5, 0, 0.5], ["Sn", "1h", 0.5, 0.5, 0.5], ["F", "2m", 0.0708, 0, 0.265], ["F", "2n", 0.0024, 0.5, 0.7655], ["F", "4o", 0.4583, 0.2252, 0.7471]]}}, "notes_on_the_results": {"notes": ["Through its 8 F, Ca shares edges with 4 Ca, 4 Zn and 4 Sn. Through its 8 F, Zn shares edges with 8 Ca, 2 Zn and 2 Sn. Through its 8 F, Sn shares edges with 8 Ca, 2 Zn and 2 Sn.", "No moments survive from a start with parallel spins.", "The band gap is indirect, from the zone-boundary point k = (0.5, 0, −0.5) to the zone-boundary point k = (0, 0, 0.5). The least direct gap lies at the zone-boundary point k = (0, 0, 0.5). Here k is in the reciprocal axes of the conventional cell."]}, "run_times": {"relaxation_and_ground_state": ["The learned potential PET-MAD, first guess at the structure, which DFT may not use (12 atoms): 18 s on 4 vCPUs (AMD EPYC).", "r²SCAN single point, 3 runs (12 atoms): from 4 s (36 k-points) to 17 s (240 k-points) on 4 vCPUs, summing to 33 s.", "r²SCAN relaxation (12 atoms, 60 k-points, 5 steps): 12 s on 4 vCPUs (AMD EPYC).", "r²SCAN single point with band energies (12 atoms, 60 k-points, bands at 128 k-points): 7 s on 16 vCPUs (AMD EPYC).", "r²SCAN single point with band energies, 2 runs (12 atoms, 60 k-points): 7 s (bands at 9 k-points) and 13 s (bands at 20 k-points) on 4 vCPUs (AMD EPYC).", "r²SCAN+SOC single point with band energies (12 atoms, 36 k-points, bands at 12 k-points): 9 s on 16 vCPUs (AMD EPYC).", "Together these used 9.8 vCPU-minutes."]}}